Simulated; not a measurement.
{"formula": "GeTe", "space_group": "R3m", "property": "point defect", "of": {"defect": "B on Te's site"}, "method": {"name": "HSE06 supercell at one k-point, with the atoms relaxed from where r²SCAN+rVV10 left them after a search in PBEsol, and corrected for its size, with r²SCAN+rVV10's changes of energy in a larger supercell of 100 atoms", "program": "VASP 6.6.1, with our DFT code for the band gap and the permittivities, and pydefect 0.10.1 for the correction", "known_error": "This sort of defect wasn't checked systematically, but donors' levels deeper than 0.1 eV were 0.3 eV from measured ones on average, and anion vacancies' 0.5 eV; those tests had no larger supercell and no relaxation in the hybrid. This method failed a later check on impurities in Ge, which was that check's only host with a gap under 1 eV. It missed 9 of 19 measured levels, and we allowed at most a fifth. With each missed one put at a band edge, it was off by 31% of the gap on average, and a guess of mid-gap by 24%. That leaves out 11 more, which it hadn't settled or hadn't been run for."}, "notes": ["Charges from +1 to −3 were calculated, in a supercell of 50 atoms whose images lie 10.8 Å apart. There, at one mean-value k-point, away from Γ, VASP relaxed 31 defect structures with PBEsol, and then, with r²SCAN+rVV10, the best at each charge that the defect held. A relaxation stops, often at its first step in the second functional, once it is predicted to gain under 4 meV more in the first or 8 meV in the second, and that gain is counted. One that runs out of steps may have up to 50 meV left. The size correction (after Kumagai and Oba) uses a static permittivity of 39 to 104 by axis.", "Only the nearest neighbours are listed, so longer bonds may be left out.", "A shallow level's depth isn't the hybrid's own, since the model takes its mass and permittivity from the study in r²SCAN.", "The remaining notes are on the crystal's structure and ground state.", "A real form can lie above another if it is made at high pressure or temperature. DFT can also misrank two forms, as r²SCAN puts rutile above anatase, and hcp Co above bcc.", "Without spin–orbit coupling, a narrow gap in r²SCAN+rVV10 of a compound of Sb, Te, Hg or Tl can be too wide as well as too narrow."], "caution": "The crystal's structure or ground state is in some doubt; see the notes after the results.", "structure": {"cell": {"a": 4.172, "c": 10.81}, "sites": [["Ge", "3a", 0, 0, 0], ["Te", "3a", 0, 0, 0.4677]], "relaxed_in": "r²SCAN+rVV10", "starting_structure": "a calculated one from the Materials Project"}, "values": {"host_band_gap_eV": 0.73, "stable_charges": [0, -1, -2, -3], "transition_levels": [{"charges": "0/-1", "above_valence_band_eV": 0.0, "below_conduction_band_eV": 0.73, "kind": "shallow acceptor"}, {"charges": "-1/-2", "above_valence_band_eV": 0.0, "below_conduction_band_eV": 0.73, "kind": "shallow acceptor"}, {"charges": "-2/-3", "above_valence_band_eV": 0.0, "below_conduction_band_eV": 0.73, "kind": "shallow acceptor"}]}, "ground_state": {"method": "r²SCAN+rVV10", "program": "our DFT code", "energy_above_hull_meV_per_atom": 24, "magnetic_order": "none"}, "notes_on_the_results": {"notes": ["VASP then relaxed the perfect cell and six of the defect's structures in HSE06, on the same lattice but without dispersion forces. The perfect cell's atoms moved by up to 0.01 Å, which gained 0.02 eV, and the defect's structures were given the same moves beforehand. The valence-band top is the perfect cell's highest level, moved by r²SCAN's step from its k-point to the true top, and the gap of 0.7 eV is HSE06's by our DFT code. These values leave out spin–orbit coupling, which narrows the ground state's gap by 0.08 eV.", "With r²SCAN+rVV10, VASP also relaxed the states that are stable or nearly so in a larger supercell, of 100 atoms whose images lie 14.0 Å apart, and corrected them likewise. That changed their energies by −0.09 eV at −3. HSE06 wasn't run in that cell, and its energies at those charges are given the same changes.", "As the Fermi level rises through the gap, the defect's charge goes from 0 to −1, then −2, then −3. (0/−1) is shallow: no deeper state of its hole was found, and a hydrogen-like model with a calculated band mass of 0.18 free-electron masses binds it by under 0.01 eV. (−1/−2) is shallow: no deeper state of its hole was found, and a hydrogen-like model with a calculated band mass of 0.18 free-electron masses binds it by under 0.01 eV. (−2/−3) is shallow: no deeper state of its hole was found, and a hydrogen-like model with a calculated band mass of 0.18 free-electron masses binds it by under 0.01 eV. No positive state was found to be stable in the gap (though the crossing (+1/−3) lies only 0.08 eV inside the valence band).", "Counting from the valence-band top, the study from r²SCAN+rVV10's energies, in the same gap, has (0/−1) shallow, under 0.01 eV from the valence-band top by a hydrogen-like model; (−1/−2) shallow, under 0.01 eV from the valence-band top by a hydrogen-like model; (−2/−3) shallow, under 0.01 eV from the valence-band top by a hydrogen-like model.", "At a charge of −3, it has 6 Ge at 2.27 to 2.47 Å, where Te had 6 Ge at 2.80 to 3.24 Å, and 6 Ge atoms have moved 0.6 to 0.8 Å towards the defect's site.", "At a charge of −1 it can rearrange, but the best such structure that was found misses being stable by 0.09 eV where it comes nearest: it has 5 Ge at 2.16 to 3.42 Å, where Te had 6 Ge at 2.80 to 3.24 Å (of which 1 Ge is now 4.15 Å away), and lies 1.0 Å off the site, and 2 Ge atoms have moved 0.8 to 1.0 Å towards the defect's site.", "The defect's own relaxation in HSE06 gained 0.04 eV at +1, 0.04 eV at 0, 0.03 eV at −1, 0.05 eV at −2 and 0.01 eV at −3.", "These further numbers aren't settled. Another state at a charge of −2 isn't counted, since some of the charge is in a band. If it is counted, then by HSE06's own states, at +1, 0, −1, −2 and −3, (−2/−3) lies 0.20 eV inside the valence band. The energy of so spread a hole depends on the cell. At its one k-point, the perfect crystal's highest filled level lies 0.41 eV below the valence-band top, and the hole gains up to 0.10 eV by exchange with itself.", "The functionals r²SCAN+rVV10, HSE06 and DD-RSH-CAM agree that this defect can turn negative (an acceptor level), and that it is stable at a charge of 0, −1, −2 and −3. A level counts here however deep it is, and needn't dope the crystal. Of the levels that can be compared, (−2/−3) differs most: r²SCAN+rVV10, HSE06 and DD-RSH-CAM make it shallow by the same hydrogen-like model, and differ by 1% of the gap. These results aren't independent: each hybrid starts from r²SCAN+rVV10's structures and spins and tries no other charge, and r²SCAN+rVV10 takes HSE06's band edges.", "The remaining notes are on the crystal's structure and ground state.", "The crystal lies 24 meV per atom above another structure of this formula, one from Alexandria in space group R-3m, whose strongest bonds, judged by their lengths, form layers."]}, "run_times": {"this_property": ["Our DFT code, r²SCAN single point, 2 runs (2 atoms): 4 s (9×9×9 k-mesh) and 7 s (196 k-points) on 4 vCPUs (Intel Xeon).", "Our DFT code, r²SCAN single point with band energies, 4 runs (2 atoms): from 4 s (432 k-points, bands at 45 k-points) to 12 s (432 k-points, bands at 249 k-points) on 4 vCPUs, summing to 24 s.", "Our DFT code, HSE06 single point with band energies (2 atoms, 7×7×7 k-mesh, bands at 8 k-points): 24 s on 16 vCPUs (AMD EPYC).", "Our DFT code, r²SCAN DFPT Γ-point phonons, permittivity and Born charges with their ground state (2 atoms, 9×9×9 k-mesh, 18×18×18 k-mesh for the density and further k-points of its own for the field's response): 2.0 min on 4 vCPUs (AMD EPYC).", "pydefect, finite-size charge corrections, 37 runs: 2 to 3 s each on 4 vCPUs (AMD EPYC), summing to 1.7 min.", "Its runs, timed or not, include those on the perfect crystal, and the semilocal search for the defect's structures."]}}